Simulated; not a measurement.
{"formula": "Fe3Pt12Zn", "space_group": "P4/mmm", "property": "relaxed structure and formation energy", "method": {"name": "r²SCAN", "program": "our DFT code", "known_error": "On magnetic metals in our tests, it missed measured formation enthalpies by 0.08 eV per atom and volumes by 2% on average. Its competing phases and elements may have used any of our builds. Put on one zero, their energies agreed within 0.13 meV per atom in nine of ten, but about one magnetic run in fifty ended in another state."}, "notes": ["A learned potential took the relaxation's first steps, and DFT finished it. No distortion of lower symmetry was looked for, except any that an order of spins or orbitals brings, so the crystal may be unstable against one.", "The values with spin–orbit coupling rest on a further run, with no atom moved and the spins started along c. All the others leave it out. In our tests on six compounds, our DFT code and VASP differed by 0.01 eV per atom on average in the coupling's effect on the formation energy.", "The hull is built from a list of measured and predicted phases of these elements, in the same method. Most of those were relaxed by a learned potential and then loosely by DFT, which in a few left the potential's cell as it was.", "In our tests the cohesive energies of 22 transition metals missed by 0.4 eV per atom on average, and a compound carries its elements' errors in proportion.", "The states at the Fermi level are averaged over about 0.1 eV.", "A label such as Fe1 counts that element's sites, in the structure's order.", "The formation energy is relative to ferromagnetic bcc Fe, fcc Pt and hcp Zn.", "Our list of phases has no other structure of this formula, so none was compared.", "r²SCAN puts the magnetic metals Cr, Fe and Co too low in energy beside many of their compounds, so one that has been made can seem unstable, most of all where that element is among its competing phases. In our tests, the formation energies of CoSb, Co₂P, Zr₂Co, HfCo₂, FeGe, FeSi and Cr₃Si lay about 0.1 to 0.2 eV per atom above measured ones, but those of Pt's alloys with Cr or Fe (CrPt₃, FePt, FePt₃ and Fe₃Pt) lay about as far below.", "r²SCAN can give a metal moments that are too large, or that the real one lacks, and can choose the wrong order."], "structure": {"cell": {"a": 3.882, "c": 15.567}, "sites": [["Fe", "1a", 0, 0, 0], ["Fe", "2g", 0, 0, 0.2517], ["Pt", "1c", 0.5, 0.5, 0], ["Pt", "1d", 0.5, 0.5, 0.5], ["Pt", "2h", 0.5, 0.5, 0.2491], ["Pt", "4i", 0, 0.5, 0.1246], ["Pt", "4i", 0, 0.5, 0.3736], ["Zn", "1b", 0, 0, 0.5]], "relaxed_in": "r²SCAN", "before_relaxation": {"source": "a calculated one from the Alexandria database", "space_group": "P4/mmm", "cell": {"a": 3.926, "c": 15.614}, "sites": [["Fe", "1a", 0, 0, 0], ["Fe", "2g", 0, 0, 0.2521], ["Pt", "1c", 0.5, 0.5, 0], ["Pt", "1d", 0.5, 0.5, 0.5], ["Pt", "2h", 0.5, 0.5, 0.2487], ["Pt", "4i", 0, 0.5, 0.1246], ["Pt", "4i", 0, 0.5, 0.3727], ["Zn", "1b", 0, 0, 0.5]]}}, "values": {"formation_energy_eV_per_atom": -0.322, "energy_above_hull_meV_per_atom": 0, "cohesive_energy_eV_per_atom": 5.55, "band_gap_eV": 0.0, "states_at_fermi_level_per_eV_per_atom": 0.74, "unenhanced_sommerfeld_coefficient_mJ_per_K2_per_mol_of_atoms": 1.74, "density_g_per_cm3": 18.21, "volume_Å3_per_atom": 14.67, "magnetic_order": "antiferromagnetic", "kind_of_order_is_decided_in_this_method": true, "net_moment_μB_per_formula_unit": 0.0, "formation_energy_with_spin_orbit_eV_per_atom": -0.301, "band_gap_with_spin_orbit_eV": 0.0, "states_at_fermi_level_with_spin_orbit_per_eV_per_atom": 0.77, "dimensions_of_bonding": 3, "is_polar": false, "nearest_neighbours_Å": {"Fe–Pt": 2.71, "Pt–Pt": 2.74, "Pt–Zn": 2.75}, "neighbours": {"Fe1 and Fe2": "12 Pt at 2.71 to 2.77 Å [cuboctahedron]", "Pt1, Pt3 and Pt4": "8 Pt at 2.74 to 2.75 Å and 4 Fe at 2.74 to 2.77 Å [cuboctahedron]", "Pt2": "4 Zn at 2.75 Å and 8 Pt at 2.76 Å [cuboctahedron]", "Pt5": "2 Fe at 2.71 Å, 8 Pt (2 at 2.74, 4 at 2.75 and 2 at 2.76 Å) and 2 Zn at 2.76 Å [cuboctahedron]", "Zn": "12 Pt (4 at 2.75 and 8 at 2.76 Å) [cuboctahedron]"}, "shortest_distances_of_other_pairs_Å": {"Fe–Zn": 3.87, "Fe–Fe": 3.88, "Zn–Zn": 3.88}, "lowest_mixture_of_other_formulas": [{"formula": "FePt3", "space_group": "Pm-3m", "share_of_atoms": 0.5, "formation_energy_eV_per_atom": -0.297, "structure_is_from": "the Materials Project"}, {"formula": "FePt6Zn", "space_group": "P4/mmm", "share_of_atoms": 0.5, "formation_energy_eV_per_atom": -0.344, "structure_is_from": "OQMD"}], "energy_above_that_mixture_meV_per_atom": -1}, "run_times": {"relaxation_and_ground_state": ["The learned potential PET-OMat, first guess at the structure, which DFT may not use (16 atoms): 10 s on 4 vCPUs (AMD EPYC).", "Our DFT code, r²SCAN single point, 7 runs (16 atoms): from 17 s (32 k-points, spin-polarised) to 67 s (196 k-points, spin-polarised, light settings) on 4 vCPUs, summing to 5.2 min.", "Our DFT code, r²SCAN single point, 17 runs (spin-polarised): from 10 s (16 atoms, 256 k-points, light settings) to 2.0 min (32 atoms, 486 k-points) on 16 vCPUs, summing to 11 min.", "Our DFT code, r²SCAN relaxation, 6 runs (spin-polarised): from 16 s (16 atoms, 196 k-points, 5 steps) to 2.9 min (32 atoms, 486 k-points, 4 steps) on 16 vCPUs, summing to 7.7 min.", "Our DFT code, r²SCAN single point with band energies (32 atoms, 486 k-points, bands at 122 k-points, spin-polarised): 3.0 min on 16 vCPUs (AMD EPYC).", "Our DFT code, r²SCAN single point with density of states (32 atoms, 50 k-points, 400-point k-mesh for the density of states, spin-polarised): 57 s on 16 vCPUs (AMD EPYC).", "Our DFT code, r²SCAN+SOC single point with density of states (32 atoms, 50 k-points, 400-point k-mesh for the density of states): 5.0 min on 16 vCPUs (AMD EPYC).", "Together these used 7.7 vCPU-hours."]}}